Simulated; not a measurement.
{"film": "amorphous Ga–Zn oxide (Ga:Zn = 1:5)", "defect": "an added water molecule", "series": "Water molecules in amorphous Ga–Zn oxide (Ga:Zn = 1:5), from site to site", "method": "Plane-wave PAW DFT in our DFT code, at the one k-point (¼, ¼, ¼) and at the film's own fixed lattice. r²SCAN found the structures, with the middle of a smooth cutoff at 330 eV in the searches and then at 540 eV. HSE06, DD-PBE0 and HISS are single points at those structures, at 510 eV. DD-PBE0 has 1/ε∞ = 0.288 of exact exchange, by the film's calculated ε∞, and HISS is a double range-separated hybrid. An even number of electrons was relaxed without spin, and then tested for a lower magnetic state in r²SCAN, but not in the hybrids. \"HSE06, relaxed\" is no single point, but has each structure converged again in HSE06. At each charge DFT relaxed starting structures about the site. Where a first round of those gave a form of the wanted sort, with an even number of electrons, a learned potential proposed more. The lowest form of that sort was taken, which needn't be the lowest in the cell. Where hops were searched, it then settled, step by step, into any lower minimum that it reaches with its charge kept, either over less than 0.2 eV or, if that minimum is no hop away, by a way no higher than its lowest hop. The film wasn't annealed about it. Only the neutral molecule was searched, whole or split into two hydroxyls. For those, each H in turn was also tried on every O within 6 Å of the chosen one, so they needn't be neighbours. The first starts lay within about 3.5 Å of the chosen O, and were followed wherever they relaxed to. No dispersion correction was added, which would lower a molecule's energy in the film. Its turning and rattling are treated as harmonic vibrations, which is crude in a wide void. A formation energy counts from the free molecule at rest. The edges are from a 2×2×2 mesh through Γ. Electrons that spread over more than a quarter of the atoms are the band's, and give no value. Atoms' charges and spins, lengths and harmonic wavenumbers are r²SCAN's, the last with all but the defect's own atoms held. A free energy adds the ideal gases, those atoms' modes and an O₂'s spin states, less the chosen O's three modes for each O of the film that those atoms include or replace, and no other change in the film's vibrations or edges. To see whether the glass itself had relaxed, each of r²SCAN's forms was undone and relaxed, which can miss a gain. A form one hop away wasn't, and may include one. It's the end of a hop that was recorded, and others may end lower. In, Ga and Zn count as bonded to O, F or N within 2.65, 2.35 and 2.5 Å, and to Cl within 0.35 more. Two anions are bonded within 2.1 Å, or 2.3 with Cl. A metal's count of O leaves out an added O₂. Its bond to O is broken or made if it passes that length by 0.15 Å on both sides. Coordinates are in Å from the middle of the defect's anions, or from the O that has most of a lone hole, as are a form's distances to the chosen site and to other forms. The film's change leaves out any atom that is added or taken out, with its bonds.", "film's_making": "The film is modelled by 7 cubic, periodic and stoichiometric cells of 150 atoms, with no surface and no hydrogen of their own. A learned potential cooled each from a melt, at 30 K/ps from 1,900 to 700 K, at no pressure. Most compositions were cooled more slowly, but those like this one then tend to crystallise. 1 more of this film's cells was dropped for beginning to crystallise. r²SCAN relaxed the cells to zero pressure, though a cube keeps a shear stress of about 1 GPa, and aged them: it put a vacancy (neutral, and +2) or a proton at each O, or a hydride beside each metal atom, relaxed, undid that and relaxed again, and kept any form that was over 0.04 eV lower with no O–O or metal–metal bond. A wider search can still find lower ones. A sputtered or ALD film isn't made so, and its structure may differ.", "known_errors": "At 30 sites of ten such defects in three compositions, r²SCAN's search was repeated with up to twice the starts and other random shakes. Of their 55 forms, 51 kept their energy within 0.05 eV. The other four differed by 0.3 to 0.5 eV (20 to 35% of r²SCAN's mean gap), two each way, so a search can miss a lower form. In cells four times as large, relaxed again in r²SCAN at the lower cutoff and with no new search, 55 formation energies moved by 0.13 eV, and 39 levels by 0.12 (root mean squares; both about 9% of that gap). Those of charged added O, of two holes and of two trapped electrons moved by up to 0.5. At the same structures, 16 r²SCAN levels differed in VASP by 0.04 eV, and 47 formation energies by 0.08 (root mean squares; 3 and 6% of that gap).", "lab_check": "No energy or level of this defect in an amorphous film was compared with a measurement, so those and their trends with composition are unchecked. In crystals, the enthalpies of making Zn(OH)₂, GaOOH and In(OH)₃ from their metals' oxides and water vapour were compared with measured ones, at 298 K and with r²SCAN's harmonic modes. HSE06's were 20% off (0.14 eV for each H₂O; a root mean square), within our bar of 0.2 eV, DD-PBE0's 19%, HISS's 18% and r²SCAN's 6%. HSE06's changes between metals were off by 97% of the measured changes (0.2 eV), which misses our bar of 50%, mostly as it binds GaOOH's water too weakly. The other hybrids' were about as far off, and r²SCAN's by 25%.", "cell": {"atoms": "Ga12 Zn60 O78", "side_Å": 12.34, "film's_density_g/cm³": 5.27}, "site": "cell 5, site 83, an O that was chosen beside its cell's widest void", "cell's_gap_eV": {"r²SCAN": 1.3, "HSE06": 2.52, "DD-PBE0": 3.59, "HISS": 3.4, "HSE06, relaxed": 2.54}, "charges": [{"charge": "0", "starting_structures": "165", "it_is": "two hydroxyls", "its_anions": [{"atom": "O", "its_metals_(and_how_many_O_each_has)": "Zn at 2.01 Å (4 O), Zn at 2.05 Å (4 O), Zn at 2.09 Å (4 O)", "Bader_charge_e": -1.29}, {"atom": "O", "its_metals_(and_how_many_O_each_has)": "Ga at 1.94 Å (5 O), Zn at 2.07 Å (4 O), Zn at 2.12 Å (4 O)", "Bader_charge_e": -1.32}], "hydrogen": [{"nearest_O_Å": 1.011, "next_O_Å": 1.53, "between_those_O_Å": 2.52, "nearest_O's_metals": "Ga at 1.94 Å (5 O), Zn at 2.07 Å (4 O), Zn at 2.12 Å (4 O)", "other_H_Å": 3.973, "Bader_charge_e": 0.63}, {"nearest_O_Å": 0.986, "next_O_Å": 1.72, "between_those_O_Å": 2.65, "nearest_O's_metals": "Zn at 2.01 Å (4 O), Zn at 2.05 Å (4 O), Zn at 2.09 Å (4 O)", "other_H_Å": 3.973, "Bader_charge_e": 0.6}], "from_the_chosen_site_Å": 3.91, "film's_change": {"furthest_move": "O by 0.97 Å", "move_over_0.5_Å": "4 O and 4 Zn", "bonds_broken": "4 Zn–O", "bonds_made": "4 Zn–O"}, "atoms_within_3.5_Å_xyz": "H 1.11 -0.84 0.50; O -0.04 -1.23 1.44; O -1.89 0.36 -0.08; O 1.89 -0.36 0.08; Zn -0.81 0.48 1.71; O 0.65 1.92 -1.57; H -2.23 1.27 0.07; O 0.41 1.98 1.62; Zn 1.80 0.44 -1.83; Zn -0.10 2.76 -0.08; Zn -0.44 -2.80 0.42; Zn 2.11 0.99 1.70; O -0.04 -2.87 -1.52; Zn -2.56 0.29 -2.02; Zn -3.00 -1.22 0.49; Zn -0.32 -1.65 -3.03", "its_own_atoms'_wavenumbers_cm⁻¹": [3279, 2795, 1148, 1098, 1075, 822, 506, 430, 394, 371, 313, 257], "formation_energy_eV": {"r²SCAN": -1.38, "HSE06": -1.07, "DD-PBE0": -1.12, "HISS": -1.22, "HSE06, relaxed": -1.07}, "to_add_for_a_free_energy_eV": {"against": "0.01 bar of H₂O"}, "lowest_form_of_the_other_sort": {"it_is": "a whole molecule", "its_anions": [{"atom": "O", "its_metals_(and_how_many_O_each_has)": "Zn at 2.09 Å (5 O), Zn at 2.22 Å (5 O)", "Bader_charge_e": -1.28}], "hydrogen": [{"nearest_O_Å": 1.015, "next_O_Å": 1.58, "between_those_O_Å": 2.58, "nearest_O's_metals": "Zn at 2.09 Å (5 O), Zn at 2.22 Å (5 O)", "other_H_Å": 1.543, "Bader_charge_e": 0.64}, {"nearest_O_Å": 0.996, "next_O_Å": 1.78, "between_those_O_Å": 2.66, "nearest_O's_metals": "Zn at 2.09 Å (5 O), Zn at 2.22 Å (5 O)", "other_H_Å": 1.543, "Bader_charge_e": 0.63}], "from_the_chosen_site_Å": 2.54, "film's_change": {"furthest_move": "Zn by 0.68 Å", "move_over_0.5_Å": "1 Zn", "bonds_broken": "2 Zn–O", "bonds_made": "1 Zn–O"}, "its_own_atoms'_wavenumbers_cm⁻¹": [3179, 2784, 1634, 1028, 934, 644, 384, 271, 250], "formation_energy_eV": {"r²SCAN": -1.0, "HSE06": -0.69, "DD-PBE0": -0.74, "HISS": -0.83, "HSE06, relaxed": -0.69}, "to_add_for_a_free_energy_eV": {"against": "0.01 bar of H₂O", "100 °C": 0.84}}}], "two_hydroxyls_over_the_whole_molecule_eV": {"r²SCAN": -0.38, "HSE06": -0.37, "DD-PBE0": -0.38, "HISS": -0.4, "HSE06, relaxed": -0.38}, "notes": ["At charge 0, the film doesn't go back once the defect is undone, but in r²SCAN stays 0.12 eV over where it began."], "note_on_the_runs": "A run of rough relaxations has up to four, with the time of all and the steps of the longest.", "run_times": ["rough r²SCAN relaxations of a search, in our DFT code, 46 runs (150 to 153 atoms): 62 to 1,428 s each on 4 vCPUs (AMD EPYC, Intel Xeon).", "relaxations with a learned potential, and not DFT (153 atoms): 5 s on one shared H100.", "r²SCAN relaxation and single point, in our DFT code, 4 runs (150 to 153 atoms): 173 to 203 s each on 8 vCPUs (AMD EPYC, Intel Xeon).", "single points in HSE06, DD-PBE0, HISS, with the search for lower states, in our DFT code, 2 runs (153 atoms): 35 s each on one H100.", "HSE06 relaxation and single point, in our DFT code, 2 runs (153 atoms): 19 s each on one H100.", "r²SCAN force constants by finite differences, in our DFT code, 3 runs (150 to 153 atoms): 260 to 725 s each on 8 vCPUs (AMD EPYC, Intel Xeon).", "the molecule H₂O in each method, with its modes, in our DFT code (3 atoms): 207 s on 8 vCPUs (AMD EPYC 9755).", "single points in HSE06, DD-PBE0, HISS, with the search for lower states, in our DFT code (150 atoms): 496 s on 16 vCPUs (AMD EPYC).", "HSE06 relaxation and single point, in our DFT code (150 atoms): 290 s on 16 vCPUs (AMD EPYC).", "single points in r²SCAN, HSE06, DD-PBE0, HISS, with the search for lower states, in our DFT code (150 atoms): 4,962 s on 16 vCPUs (Intel Xeon).", "single points in HSE06, with the search for lower states, in our DFT code (150 atoms): 33 s on one H100."]}